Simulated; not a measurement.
{"formula": "ErTmAg2Te4", "space_group": "Cmm2", "property": "band gap", "method": {"name": "HSE06, without phonons or spin–orbit coupling, but for the values that name the coupling", "program": "our DFT code", "known_error": "In our tests on 80 compounds of Cu or Ag, HSE06 missed the measured gap by 0.35 eV on average, and was usually too narrow."}, "notes": ["HSE06's band edges were sought on its k-mesh, at points where the ground state's bands lie at or near their edges, and where its own levels pointed to a narrower gap. So a place that symmetry doesn't fix is usually taken from those bands, and is only rough.", "Real 4f levels can lie within the gap, and absorb light below it.", "Coordinates of k are in the reciprocal axes of the conventional cell.", "The remaining notes are on the crystal's structure and ground state.", "Er and Tm are calculated as trivalent, with their 4f electrons held in the core, so those moments and levels are left out. Their PAW files are pslibrary's, regenerated with an added f projector that was set by agreement with VASP.", "Tm's empty 4f level may really lie below the conduction band, and narrow the gap.", "The ground state's values with spin–orbit coupling are our DFT code's without it, plus the changes that VASP finds in r²SCAN, since our DFT code can't add it with our PAW files that hold 4f electrons in the core."], "structure": {"cell": {"a": 9.969, "b": 9.969, "c": 4.579}, "sites": [["Ag", "4c", 0.25, 0.25, 0], ["Er", "2a", 0, 0, 0.1962], ["Tm", "2b", 0, 0.5, 0.8023], ["Te", "4d", 0.2982, 0, 0.2899], ["Te", "4e", 0, 0.2031, 0.7087]], "relaxed_in": "r²SCAN+rVV10", "starting_structure": "a calculated one from the Open Quantum Materials Database"}, "values": {"band_gap_eV": 1.41, "gap_type": "indirect", "valence_top_at": "Γ", "conduction_bottom_at": "near k = (0, 0, 0.06)", "least_direct_gap_eV": 1.45, "least_direct_gap_at": "near k = (0, 0, 0.03)", "band_gap_with_spin_orbit_eV": 1.35, "least_direct_gap_with_spin_orbit_eV": 1.39}, "ground_state": {"method": "r²SCAN+rVV10", "program": "our DFT code", "energy_above_hull_meV_per_atom": 0, "band_gap_eV": 1.04, "band_gap_with_spin_orbit_eV": 0.98, "magnetic_order_without_4f_moments": "none"}, "notes_on_the_results": {"notes": ["At their nearest, the two edges' k-points lie 0.08 Å⁻¹ apart.", "The gap with spin–orbit coupling is HSE06's, less the 0.06 eV that the coupling takes from the gap in VASP's r²SCAN on this structure. That is only an estimate. The least direct gap with it is estimated in the same way. The coupling can't be added in our DFT code, since our PAW files with 4f electrons in the core are only scalar-relativistic."]}, "run_times": {"this_property": ["Our DFT code, HSE06 single point with band energies (8 atoms, 64 k-points, bands at 3 k-points): 3.2 min on 16 vCPUs (Intel Xeon)."]}}